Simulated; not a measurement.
{"formula": "Ti3VC2", "space_group": "Imma", "property": "relaxed structure and formation energy", "method": {"name": "r²SCAN", "program": "dft", "known_error": "On magnetic metals in our tests, it missed measured formation enthalpies by 0.08 eV per atom and volumes by 2% on average. Its competing phases and elements may have used any of our builds. Put on one zero, their energies agreed within 0.13 meV per atom in nine of ten, but about one magnetic run in fifty ended in another state."}, "notes": ["A learned potential took the relaxation's first steps, and DFT finished it. No distortion of lower symmetry was looked for, except any that an order of spins or orbitals brings, so the crystal may be unstable against one.", "The hull is built from a list of measured and predicted phases of these elements, in the same method. Most of those were relaxed by a learned potential and then loosely by DFT, which in a few left the potential's cell as it was.", "In our tests the cohesive energies of 22 transition metals missed by 0.4 eV per atom on average, and a compound carries its elements' errors in proportion.", "The states at the Fermi level are averaged over about 0.1 eV.", "A label such as Ti1 counts that element's sites, in the structure's order.", "The formation energy is relative to ω-Ti (lower in r²SCAN than its usual form), bcc V and graphite.", "Our list of phases has no other structure of this formula, so none was compared."], "caution": "Some of these results are doubtful; see the notes after them.", "values": {"formation_energy_eV_per_atom": -0.687, "energy_above_hull_meV_per_atom": 66, "cohesive_energy_eV_per_atom": 6.35, "band_gap_eV": 0.0, "states_at_fermi_level_per_eV_per_atom": 0.49, "unenhanced_sommerfeld_coefficient_mJ_per_K2_per_mol_of_atoms": 1.15, "density_g_per_cm3": 4.81, "volume_Å3_per_atom": 12.57, "magnetic_order": "antiferromagnetic", "kind_of_order_is_decided_in_this_method": true, "net_moment_μB_per_formula_unit": 0.0, "dimensions_of_bonding": 3, "is_polar": false, "nearest_neighbours_Å": {"V–C": 2.02, "Ti–C": 2.09}, "neighbours": {"Ti1": "3 C at 2.09 Å, 3 V (1 at 2.76 and 2 at 3.08 Å) and 8 Ti (4 at 2.92 and 4 at 2.98 Å)", "Ti2": "3 C at 2.12 Å, 9 Ti (7 at 2.90 to 3.08 and 2 at 3.50 Å) and 4 V (2 at 2.94 and 2 at 2.98 Å)", "V": "3 C (1 at 2.02 and 2 at 2.04 Å) and 11 Ti at 2.76 to 3.08 Å", "C1": "2 V at 2.04 Å and 4 Ti (2 at 2.09 and 2 at 2.12 Å) [CV₂Ti₄ octahedron, angles 84 to 96°]", "C2": "1 V at 2.02 Å and 5 Ti (1 at 2.09 and 4 at 2.12 Å) [CVTi₅ octahedron, angles 86 to 93°]"}, "shortest_distances_of_other_pairs_Å": {"V–V": 3.65}, "lowest_mixture_of_other_formulas": [{"formula": "Ti3C2", "space_group": "Fddd", "share_of_atoms": 0.833, "formation_energy_eV_per_atom": -0.903, "structure_is_from": "Alexandria"}, {"formula": "V", "share_of_atoms": 0.167}], "energy_above_that_mixture_meV_per_atom": 66}, "structure": {"cell": {"a": 6.159, "b": 7.133, "c": 6.87}, "sites": [["Ti", "4e", 0, 0.25, 0.0434], ["Ti", "8g", 0.25, 0.5468, 0.25], ["V", "4e", 0, 0.25, 0.4451], ["C", "4c", 0.25, 0.25, 0.25], ["C", "4e", 0, 0.25, 0.7387]], "relaxed_in": "r²SCAN", "before_relaxation": {"source": "a calculated one from the Alexandria database", "space_group": "Imma", "cell": {"a": 6.172, "b": 7.154, "c": 6.895}, "sites": [["Ti", "4e", 0, 0.25, 0.043], ["Ti", "8g", 0.25, 0.5472, 0.25], ["V", "4e", 0, 0.25, 0.4446], ["C", "4c", 0.25, 0.25, 0.25], ["C", "4e", 0, 0.25, 0.7388]]}}, "notes_on_the_results": {"notes": ["Through its 3 C, Ti1 shares an edge with 1 V, and corners with 10 Ti (Ti–C–Ti 88 to 180°) and 3 V. Through its 3 C, Ti2 shares an edge with 1 Ti, and corners with 9 Ti (Ti–C–Ti 88 to 180°) and 4 V. Through its 3 C, V shares an edge with 1 Ti, and corners with 11 Ti and 2 V (V–C–V 180°).", "Only some starts reach its moments, and DFT often gives such a metal moments that the real one lacks, so this one's may not be real."]}, "run_times": {"relaxation_and_ground_state": ["The learned potential PET-OMat, first guess at the structure, which DFT may not use (12 atoms): 12 s on 4 vCPUs (AMD EPYC).", "r²SCAN single point, 7 runs (12 atoms): from 9 s (6×6×6 k-mesh, light settings) to 31 s (6×6×6 k-mesh, spin-polarised, light settings) on 4 vCPUs, summing to 1.9 min.", "r²SCAN single point, 9 runs: from 9 s (12 atoms, 9×9×9 k-mesh) to 35 s (12 atoms, 9×9×9 k-mesh, spin-polarised) on 16 vCPUs (AMD EPYC), summing to 2.9 min.", "r²SCAN relaxation, 3 runs (12 atoms, 5 steps): from 9 s (256 k-points) to 51 s (9×9×9 k-mesh, spin-polarised) on 16 vCPUs (AMD EPYC), summing to 70 s.", "r²SCAN single point with band energies (12 atoms, 9×9×9 k-mesh, bands at 244 k-points, spin-polarised): 47 s on 16 vCPUs (AMD EPYC).", "Together these used 86 vCPU-minutes."]}}